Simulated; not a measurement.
{"formula": "Cu2PdF6", "space_group": "C2/c", "property": "band gap", "method": {"name": "HSE06, without phonons or spin–orbit coupling", "program": "dft", "known_error": "In our tests on 44 magnetic insulators of 3d metals, HSE06 missed the measured gap, mostly an edge of absorption, by 0.7 eV on average, and was usually too wide."}, "notes": ["Excitations within a partly filled d shell can absorb light far below this gap.", "Coordinates of k are in the reciprocal axes of the conventional cell.", "The remaining notes are on the crystal's structure and ground state.", "r²SCAN can choose the wrong magnetic order, or give one to a crystal that really has none."], "values": {"band_gap_eV": 2.94, "gap_type": "direct", "valence_top_at": "zone-boundary point k = (0, 1, 0)", "conduction_bottom_at": "zone-boundary point k = (0, 1, 0)", "least_direct_gap_eV": 2.94, "sizes_of_the_largest_moments_within_atomic_spheres_μB": {"Cu": 0.8}}, "structure": {"cell": {"a": 8.467, "b": 9.845, "c": 5.902, "beta": 102.14}, "sites": [["Cu", "8f", 0.1377, 0.0868, 0.115], ["Pd", "4e", 0, 0.4057, 0.25], ["F", "8f", 0.0882, 0.0976, 0.5247], ["F", "8f", 0.1553, 0.45, 0.705], ["F", "8f", 0.158, 0.2734, 0.1722]], "relaxed_in": "r²SCAN", "starting_structure": "a calculated one from the Alexandria database"}, "ground_state": {"method": "r²SCAN", "program": "dft", "energy_above_hull_meV_per_atom": 112, "band_gap_eV": 0.85, "magnetic_order": "antiferromagnetic"}, "run_times": {"this_property": ["HSE06 single point with band energies (18 atoms, 36 k-points, bands at 5 k-points, spin-polarised): 2.0 min on 16 vCPUs (Intel Xeon)."]}}